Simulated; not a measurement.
{"formula": "La2TiPt4Ga3", "space_group": "P-4m2", "property": "magnetic moments under pressure", "method": {"name": "r²SCAN, from cells of slightly less and more volume with the shape and atoms relaxed, at 0 K", "program": "dft", "known_error": "In our tests of r²SCAN on three strongly magnetic metals, the net moment's fall with pressure was within 12% of the measured one in two of them, but three times too small in YFe₂, and in 29 crystals whose d ln m/d ln V was 1 or more, another meta-GGA found no magnetic order in half, and typically differed by a factor of two in the rest."}, "notes": ["The values leave out spin–orbit coupling.", "The remaining notes are on the crystal's structure and ground state.", "r²SCAN can give a metal moments that are too large, or that the real one lacks, and can choose the wrong order."], "caution": "Some of these results are doubtful; see the notes after them.", "structure": {"cell": {"a": 4.305, "c": 10.611}, "sites": [["La", "2g", 0, 0.5, 0.2545], ["Ti", "1a", 0, 0, 0], ["Pt", "1c", 0.5, 0.5, 0.5], ["Pt", "1d", 0, 0, 0.5], ["Pt", "2g", 0, 0.5, 0.8633], ["Ga", "1b", 0.5, 0.5, 0], ["Ga", "2g", 0, 0.5, 0.6266]], "relaxed_in": "r²SCAN", "starting_structure": "a calculated one from the Alexandria database"}, "values": {"log_moment_slope_with_log_volume": 2.25, "hydrostatic_bulk_modulus_GPa": 120}, "ground_state": {"method": "r²SCAN", "program": "dft", "energy_above_hull_meV_per_atom": 33, "magnetic_order": "antiferromagnetic", "kind_of_order_is_decided_in_this_method": false}, "notes_on_the_results": {"notes": ["With 2% less and more volume (steps of 0.02 in ln V), and the shape and atoms relaxed, in the same magnetic order, the pressure changes by +2.45 and −2.35 GPa, which is a bulk modulus of 120 GPa. Each 1% of volume changes a by 0.51% and c by −0.02%.", "The integral of the spin density's size, which is 0.14 μB per atom, changes by −4.32% when squeezed and by +4.68% when stretched, so d ln m/d ln V is 2.25.", "Its elastic constants didn't settle whether the structure is mechanically stable, and these results are for it with its symmetry kept.", "The remaining notes are on the crystal's structure and ground state.", "The magnetic order is undecided, since the lowest states are too close to rank with confidence."]}, "run_times": {"this_property": ["r²SCAN relaxation in a fixed cell, 7 runs (20 atoms, 256 k-points, spin-polarised): from 59 s (1 step) to 2.7 min (3 steps) on 16 vCPUs, summing to 13 min."]}}